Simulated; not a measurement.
{"material": "amorphous Al₇₈Hf₂₂ oxide", "nominal_atomic_percent": {"Al": 29.89, "Hf": 8.43, "O": 61.69}, "how_its_cells_were_made": "The learned potential PET-MAD-S 1.6 cooled 6 melts of about 100 atoms (starting temperature 3700 to 4200 K) at 81 to 93 K/ps, with its pressure corrected to DFT's, to 45% of their starting temperature, and then to 300 K in a few ps. VASP, in r²SCAN+rVV10 without spin, then relaxed each glass's atoms and volume at 0 K. Springs kept the hot anions from pairing. So fast a quench leaves more disorder than a real glass has, and the composition may really crystallise or unmix.", "cell": "Number 2 of 6. One cell's values scatter about the glass's.", "atoms_in_the_cell": {"Al": 30, "Hf": 9, "O": 63}, "structure": {"method": "A learned potential's quench, last relaxed in r²SCAN+rVV10 by our DFT code.", "cubic_cell_side_angstrom": 10.428, "positions_angstrom": {"Al": [[1.91, 10.36, 5.47], [7.38, 6.88, 0.57], [1.82, 1.87, 7.18], [8.17, 1.53, 10.06], [9.55, 3.85, 3.75], [2.97, 7.23, 1.65], [4.24, 8.15, 6.75], [10.0, 5.42, 6.41], [5.84, 6.41, 2.81], [8.98, 4.79, 9.31], [9.43, 0.87, 2.03], [4.96, 8.42, 10.05], [7.17, 2.51, 3.24], [9.28, 8.45, 6.28], [7.76, 8.87, 3.34], [4.03, 1.88, 3.92], [8.26, 6.35, 4.52], [5.26, 4.14, 1.72], [1.85, 4.51, 4.46], [6.85, 6.68, 7.81], [1.14, 5.62, 9.22], [6.22, 4.67, 4.82], [0.51, 2.49, 10.02], [0.52, 9.19, 2.96], [0.46, 6.06, 2.6], [1.88, 4.08, 1.28], [9.93, 7.56, 0.32], [1.88, 7.28, 5.37], [7.67, 9.13, 9.06], [4.12, 5.36, 9.99]], "Hf": [[5.65, 0.82, 0.81], [9.46, 0.99, 7.13], [1.61, 8.91, 8.42], [4.3, 9.23, 3.4], [2.43, 0.44, 1.11], [4.51, 0.39, 8.27], [3.88, 4.75, 7.16], [6.67, 3.26, 8.07], [6.54, 0.53, 5.78]], "O": [[3.93, 7.03, 0.16], [6.16, 5.57, 1.15], [4.12, 0.96, 2.36], [2.58, 0.2, 7.26], [1.76, 5.96, 1.27], [6.04, 9.87, 9.44], [9.17, 9.78, 2.91], [0.8, 0.44, 2.35], [2.45, 8.9, 2.2], [1.87, 2.35, 0.74], [3.4, 0.38, 4.64], [4.95, 9.32, 1.21], [3.7, 4.29, 0.95], [8.3, 5.64, 6.11], [3.08, 2.97, 7.27], [0.8, 4.15, 2.76], [8.0, 8.06, 7.61], [8.59, 8.03, 4.66], [2.46, 7.79, 7.01], [6.52, 6.38, 4.44], [6.4, 7.4, 9.55], [8.6, 3.08, 9.2], [8.5, 8.47, 0.03], [7.67, 3.91, 4.17], [5.19, 4.68, 3.36], [0.74, 7.34, 9.51], [6.16, 2.68, 1.81], [8.94, 2.23, 3.08], [0.61, 4.25, 10.27], [0.05, 7.73, 1.98], [5.36, 9.59, 6.69], [1.52, 9.98, 10.07], [10.27, 5.15, 8.11], [2.54, 5.45, 5.87], [8.4, 10.15, 5.95], [3.84, 8.86, 8.7], [8.49, 0.29, 8.79], [7.91, 2.14, 6.64], [2.98, 3.21, 4.11], [5.66, 4.14, 6.35], [0.13, 7.05, 6.08], [6.26, 9.67, 3.94], [7.48, 5.18, 8.47], [5.18, 6.7, 7.17], [6.43, 1.98, 9.65], [1.67, 6.33, 3.84], [4.34, 7.25, 2.76], [0.55, 1.95, 8.37], [7.64, 0.66, 1.2], [0.16, 4.18, 5.23], [5.86, 1.86, 4.32], [1.13, 9.01, 4.65], [2.78, 5.42, 8.82], [9.75, 1.62, 0.46], [5.53, 1.65, 7.16], [9.3, 5.61, 3.29], [0.03, 9.47, 7.31], [8.95, 6.0, 0.22], [0.78, 1.28, 5.85], [7.16, 7.59, 2.22], [3.92, 1.01, 10.08], [3.68, 8.19, 5.02], [5.07, 4.36, 8.91]]}}, "density": {"method": "The volume that VASP's r²SCAN+rVV10 gave after the learned potential's quench.", "known_error": "It was 4% from the measured density (root mean square) in 45 oxide glasses and dense films.", "g_per_cm3": 5.01}, "thermal_conductivity": {"method": "Calculated by the harmonic theory of Allen and Feldman, in r²SCAN+rVV10 without spin, by our plane-wave PAW DFT code. That relaxed the cell's atoms again at its volume, to 0.003 eV/Å, and found its force constants by perturbation theory, at 500 eV and Γ. They were interpolated to 4×4×4 wavevectors, with the long-ranged forces of the Born charges. A mode's diffusivity sums its couplings to the others by the heat flux, and we gave that sum's delta function a Gaussian's standard deviation of 1.4 meV, which is four spacings of the lower half of the modes. The modes have Bose–Einstein statistics, and the structure is frozen at every temperature. Anharmonicity, the long free paths of sound waves, any electrons' heat and a film's interfaces are left out.", "known_error": "It usually reads low, and it failed its check on films. For about 55 bulk oxide glasses at room temperature, it gave a median 0.8 of the measured value, and 0.65 to 1.1 for eight in ten. About a quarter of those were measured as diffusivities, which we multiplied by our own heat capacities. For 19 oxide and nitride films the median was 0.8 too, but that range was 0.5 to 1.6, and it predicted the changes between one laboratory's films no better than assuming none. In–Zn and In–Ga–Zn oxides read 0.45 to 0.75, and no oxide of Hf or Zr could be checked. Other temperatures are nearly unchecked, and the cold values can be much lower still, as Si₃N₄'s was at 100 K.", "cautions": ["Some of these results are doubtful; see the notes after them."], "at_300_k_w_per_m_k": 1.15, "along_x_y_and_z_at_300_k_w_per_m_k": [1.21, 1.13, 1.1], "by_temperature_w_per_m_k": {"100 K": 0.449, "150 K": 0.698, "200 K": 0.893, "250 K": 1.04, "300 K": 1.15, "400 K": 1.29, "500 K": 1.37, "600 K": 1.42}, "notes_on_the_results": {"cautions": ["In this cell, some interpolated modes away from Γ are imaginary, and are left out."]}}, "dielectric_response": {"method": "Perturbation theory in r²SCAN+rVV10 by our DFT code, on a shifted 2×2×2 mesh, with the ions' part from the harmonic modes at Γ. One soft mode can dominate that part in a cell.", "known_error": "These weren't themselves checked against measurements. In 356 oxide cells both constants were a median 2% above those of a method in VASP, whose static constant erred by about 25% against measured oxides. That one was 1.6 to 1.8 times too high for five of nine films with much La or Zr, and only 0.4 to 0.6 of the four highest measured constants, those of Nb₂O₅, SrTa₂O₆, LaLuO₃ and a bismuth borate.", "electronic_dielectric_constant": 3.23, "static_dielectric_constant": 14.1, "mean_born_charges_e": {"Al": 2.86, "Hf": 4.63, "O": -2.02}}, "run_times": ["r²SCAN+rVV10 relaxation, perturbation theory with a field and Allen–Feldman sums in our DFT code (102 atoms): 477 s on 16 vCPUs (AMD EPYC)."]}